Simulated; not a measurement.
{"formula": "GaTaO4", "space_group": "Pnc2", "property": "electronic permittivity and Born charges", "method": {"name": "HSE06 perturbation theory, with the ions held, on the structure from r²SCAN", "program": "dft", "known_error": "In our tests of HSE06 on 19 crystals without moments, the electronic permittivity was typically 2% from the measured one, and at worst 35% too low."}, "notes": ["The indices and the reflectance, at normal incidence, hold well below the gap and above the vibrations, and the polarisability is by Clausius and Mossotti's relation. A single permittivity is a mean over directions, and the single index and the reflectance follow from the mean electronic permittivity. The principal indices are listed lowest first, and the birefringence is their spread.", "Tensors have x along a and y in the plane of a and b, and a Born tensor is that of the atom at its site's listed position, with a row for each direction of the field. An element's sites are numbered in the structure's order.", "The structure's stability wasn't tested in HSE06.", "The values leave out spin–orbit coupling.", "The remaining notes are on the crystal's structure and ground state.", "In a wide-gap oxide of Ti, V, Nb, Ta, Mo or W, the gap in r²SCAN is typically 0 to 15% below the measured edge of absorption, by our tests."], "caution": "The crystal's structure or ground state is in some doubt; see the notes after the results.", "structure": {"cell": {"a": 4.935, "b": 4.637, "c": 5.575}, "sites": [["Ga", "2a", 0, 0, 0], ["Ta", "2b", 0.5, 0, 0.3548], ["O", "4c", 0.1776, 0.2294, 0.2796], ["O", "4c", 0.3289, 0.7246, 0.5561]], "relaxed_in": "r²SCAN", "starting_structure": "a calculated one from the Materials Project"}, "values": {"electronic_permittivity": 4.42, "refractive_index": 2.1, "principal_refractive_indices": [2.054, 2.115, 2.14], "birefringence": 0.086, "reflectance_below_the_gap": 0.126, "electronic_polarisability_Å3_per_formula_unit": 8.12, "electronic_permittivity_tensor": [[4.47, 0, 0], [0, 4.58, 0], [0, 0, 4.22]], "born_charges_e": [{"site": "Ga", "mean": 3.73, "tensor": [[4.31, 0.62, 0], [-0.05, 3.56, 0], [0, 0, 3.32]]}, {"site": "Ta", "mean": 6.33, "tensor": [[5.76, -0.5, 0], [0.3, 7.07, 0], [0, 0, 6.18]]}, {"site": "O1", "mean": -2.43, "tensor": [[-2.93, 0.87, -0.36], [1.04, -2.32, -0.15], [-0.19, -0.3, -2.03]]}, {"site": "O2", "mean": -2.61, "tensor": [[-2.11, -0.61, 0.08], [-0.73, -3.0, 1.52], [0.29, 1.42, -2.72]]}]}, "ground_state": {"method": "r²SCAN", "program": "dft", "energy_above_hull_meV_per_atom": 27, "magnetic_order": "none"}, "notes_on_the_results": {"notes": ["The remaining notes are on the crystal's structure and ground state.", "The crystal lies 27 meV per atom above another structure of this formula, one built by analogy with a form of InTaO₄, in space group P2/c."]}, "run_times": {"this_property": ["HSE06 single point (12 atoms, 24 k-points): 7 s on 16 vCPUs (AMD EPYC).", "HSE06 DFPT permittivity and Born charges with their ground state (12 atoms, 24 k-points, further k-points of its own for the field's response): 37 s on 16 vCPUs (AMD EPYC).", "Together these used 12 vCPU-minutes."]}}